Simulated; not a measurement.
{"film": "amorphous ZrSiO₄", "guest": "Sr", "charge": "+2", "method": "Plane-wave PAW DFT in our DFT code, at Γ, in fixed periodic cells with one added atom of the guest. Many starts were proposed by a learned potential, and r²SCAN found every structure here, with a cutoff of 330 eV, coarse grids and a held total spin. Energies are single points at those structures, with a free spin and the program's search for lower electronic states, in r²SCAN, r²SCAN+rVV10 and PBEsol at 570 eV, and in HSE06 and DD-PBE0 at 510 eV. (The cutoffs are smooth, and the program's warnings quote their upper ends, 10% higher.) Another method may prefer another site, spin or path than r²SCAN's. DD-PBE0 is PBE0 with 1/ε∞ of exact exchange, here 0.3. A full shell with a wide gap was tested for a magnetic state only in r²SCAN. There is no spin–orbit coupling, and no thermal or zero-point term. A cell's highest filled and lowest empty Kohn–Sham levels are given where they lie at the guest, shifted for its images, which can put them outside the gap.", "cells": "The film is modelled by 6 periodic cells, with no surface, which were chosen from 8 for a low energy, a wide gap and few dangling bonds. First the learned potential PET-MAD-S 1.6 quenched them from the melt at a median rate of about 70 K/ps, with springs to keep hot anions from pairing. r²SCAN, in an earlier build of our DFT code, then aged each by keeping whichever of over 100 local disturbances lowered it, and r²SCAN+rVV10 relaxed it to zero stress. This record uses 2 of them.", "check_against_measurements": "This film and charge haven't been checked. In the method's main check, which it missed, singly charged ions' barriers in SiO₂ and As₂Se₃ were about a quarter too low. Six looser comparisons were from 56% too low to 31% too high, and four disputed or doubtful measurements were missed by factors of 2 to 9.", "known_errors": "Cells' barriers scatter by a median 21% of their mean. A missed chain leaves a barrier too high, and a missed site too low. Searched twice as hard from another seed, 11 barriers under 2.8 eV moved by a mean of 7% (37% at worst). Higher ones are usually too high: 11 moved by a mean of 12% (39% at worst), mostly downwards. The RPA, at r²SCAN's structures, differed from 113 full shells' barriers by a mean of 4%, and VASP's r²SCAN from 14 barriers by 1%. In cells four times as large, 9 barriers at charge +1 moved by a mean of 1.4%, and 3 other saddles weren't found again. Real films have rarer and deeper traps, and other defects, than a few small cells do.", "film_alone": {"atoms_in_a_cell": {"O": 72, "Si": 18, "Zr": 18}, "density_g_per_cm3": 3.84, "r²SCAN_permittivity_at_Γ_as_a_median_of_three_cells": {"static": 10.43, "optical": 3.29}, "gap_at_Γ_eV": {"r²SCAN": 4.34, "r²SCAN+rVV10": 4.32, "PBEsol": 3.81, "HSE06": 5.51, "DD-PBE0": 6.78}}, "definitions": "A cell's barrier is the highest top on the lowest chain of hops found that takes the guest from its lowest site to a site at least 10 Å away, and counts from the lowest site. The search, in r²SCAN, pulled the guest from the low sites in many directions, ran elastic bands between some of them, converged the saddles that mattered, and relaxed to both sides of each. The other methods were run only at the first site and r²SCAN's one or two highest tops, so they can miss their own highest. It's that atom's own barrier, with no field and no other defect. The charge is the whole cell's, and the barrier has no correction for its images. The film's strain energy is that of its atoms as they stand, with the guest taken away, over the untouched film. Its lasting change compares the last site with the first, each emptied and relaxed. Two of the film's atoms count as bonded up to 0.33 Å over their covalent radii's sum, unless both are Si, Ge, B or P and they share two or more N, O or C neighbours. A bond is listed as broken or made only if their distance also changes by over 0.5 Å, and a metal's contacts with metals, Si or Ge aren't listed.", "this_charge's_mean_energy_over_the_stablest_at_mid-gap_eV": {"r²SCAN": 0.0, "HSE06": 0.0}, "mean_barrier_eV": {"r²SCAN": 3.14, "r²SCAN+rVV10": 3.15, "PBEsol": 2.71, "HSE06": 3.04, "DD-PBE0": 3.05}, "methods_spread_percent_of_r²SCAN's": 14, "methods_agree_on_the_cells'_order": true, "rates": {"about": "log₁₀ of the rate a second of such a move, from each method's mean barrier, with an assumed prefactor of 10¹³ a second, no field, and the film and the charge unchanged. An error of 0.2 eV is 1.5 powers of ten at 400 °C.", "100 °C": {"r²SCAN": -29.4, "r²SCAN+rVV10": -29.5, "PBEsol": -23.6, "HSE06": -28.1, "DD-PBE0": -28.2, "r²SCAN's_slowest_and_fastest_cells": [-29.6, -29.3]}, "400 °C": {"r²SCAN": -10.5, "r²SCAN+rVV10": -10.6, "PBEsol": -7.3, "HSE06": -9.8, "DD-PBE0": -9.8, "r²SCAN's_slowest_and_fastest_cells": [-10.6, -10.5]}}, "by_cell": {"cell 1": {"search": "15 paths that a learned potential proposed, 218 pulls and 5 bands met 65 sites and 40 converged saddles, in 9,949 force calls, of which the last 4,871 gained little or nothing.", "barrier_eV": {"r²SCAN": 3.13, "r²SCAN+rVV10": 3.15, "PBEsol": 2.47, "HSE06": 2.9, "DD-PBE0": 2.87}, "r²SCAN": {"lowest_site": {"film's_bonds_changed": {"broken": {"Zr–O": 5}, "made": {"Zr–O": 3}}, "neighbours_Å": "O 2.40, O 2.47, O 2.70, O 2.83, O 2.83, O 2.91, O 3.18", "guest's_Bader_charge_e": 1.71, "cell's_moment_μB": 0, "film's_strain_energy_eV": 1.6, "atoms_within_3.6_Å_of_the_guest_xyz": "O 0.67 -2.00 -1.13; O -1.72 1.44 1.04; O 2.14 0.43 -1.60; O 1.87 -0.43 2.08; O -2.59 0.11 -1.13; O 0.04 -0.20 -2.91; O -0.03 1.18 2.95; O -1.90 -2.47 0.78; Si 0.73 -0.26 3.25; O 2.04 2.64 -0.27; Si 1.35 0.69 -3.03; O -0.38 -1.44 3.08; Si -1.45 1.83 2.58; Si 3.08 1.55 -0.87; Si 1.58 -3.18 -0.49"}, "highest_top": {"distance_from_the_lowest_site_Å": 6.0, "film's_bonds_changed_since_then": {"broken": {"Zr–O": 8}, "made": {"Zr–O": 12}}, "neighbours_Å": "O 2.29, O 2.31, O 2.34, O 2.54, O 2.67", "guest's_Bader_charge_e": 1.67, "cell's_moment_μB": 0, "highest_filled_level": {"over_the_film's_valence_edge_eV": -0.17, "share_on_the_guest": 0.01}, "film's_strain_energy_eV": 4.28, "atoms_within_3.6_Å_of_the_guest_xyz": "O -0.01 -0.27 -2.28; O -1.32 1.66 0.91; O 1.72 -1.56 -0.25; O -2.11 -1.02 -0.97; O 1.40 -0.63 2.18; Si 2.53 -1.01 1.05; Si -1.27 -1.17 -2.39; O 3.19 0.43 0.61; Si -1.76 1.67 2.46; O -1.92 2.58 -1.42"}, "hops": [{"top_eV": 1.74, "neighbours_at_the_top_Å": "O 2.39, O 2.39, O 2.48, O 2.48, O 2.52, O 2.93", "next_site_eV": 0.15, "neighbours_there_Å": "O 2.41, O 2.52, O 2.57, O 2.65, O 2.74, O 2.77, O 3.03, O 3.06", "guest_moves_Å": 4.8, "film's_largest_move_Å": 1.1, "lesser_sites_passed": 3}, {"top_eV": 1.92, "neighbours_at_the_top_Å": "O 2.44, O 2.60, O 2.64, O 2.70, O 2.73, O 2.80, O 2.86, O 3.13, O 3.15", "next_site_eV": 0.96, "neighbours_there_Å": "O 2.40, O 2.54, O 2.64, O 2.67, O 2.77, O 2.80, O 2.93, O 3.09", "guest_moves_Å": 0.1, "film's_largest_move_Å": 2.3, "lesser_sites_passed": 1}, {"top_eV": 2.07, "neighbours_at_the_top_Å": "O 2.45, O 2.50, O 2.54, O 2.59, O 2.71, O 2.88, O 3.08, O 3.13, O 3.14, O 3.15", "next_site_eV": 1.86, "neighbours_there_Å": "O 2.52, O 2.56, O 2.57, O 2.58, O 2.58, O 2.65, O 2.83", "guest_moves_Å": 0.6, "film's_largest_move_Å": 1.7}, {"top_eV": 3.13, "neighbours_at_the_top_Å": "O 2.29, O 2.31, O 2.34, O 2.54, O 2.67", "next_site_eV": 1.8, "neighbours_there_Å": "O 2.41, O 2.44, O 2.55, O 2.58, O 2.76, O 2.89, O 2.92, O 2.93", "guest_moves_Å": 3.5, "film's_largest_move_Å": 1.6, "lesser_sites_passed": 1}, {"top_eV": 2.02, "neighbours_at_the_top_Å": "O 2.23, O 2.45, O 2.47, O 2.69, O 2.70, O 2.78, O 3.14", "next_site_eV": 1.61, "neighbours_there_Å": "O 2.42, O 2.56, O 2.56, O 2.64, O 2.66, O 2.73, O 2.82", "guest_moves_Å": 1.2, "film's_largest_move_Å": 1.6}, {"top_eV": 2.43, "neighbours_at_the_top_Å": "O 2.19, O 2.37, O 2.42, O 2.44, O 2.83, O 2.95, O 3.20", "next_site_eV": 1.05, "neighbours_there_Å": "O 2.40, O 2.44, O 2.48, O 2.55, O 2.60, O 2.62, O 2.76", "guest_moves_Å": 2.2, "film's_largest_move_Å": 2.5, "lesser_sites_passed": 1}], "film's_bonds_changed_at_the_end": {"broken": {"Zr–O": 5}, "made": {"Zr–O": 7}}, "lasting_change_in_the_film_eV": -0.16}}, "cell 2": {"search": "10 paths that a learned potential proposed, 266 pulls and 6 bands met 86 sites and 41 converged saddles, in 9,019 force calls, of which the last 4,739 gained little or nothing.", "barrier_eV": {"r²SCAN": 3.16, "r²SCAN+rVV10": 3.15, "PBEsol": 2.94, "HSE06": 3.19, "DD-PBE0": 3.22}, "r²SCAN": {"lowest_site": {"film's_bonds_changed": {"broken": {"Zr–O": 4}, "made": {"Zr–O": 4}}, "neighbours_Å": "O 2.42, O 2.47, O 2.55, O 2.59, O 2.60, O 2.67", "guest's_Bader_charge_e": 1.7, "cell's_moment_μB": 0, "film's_strain_energy_eV": 1.86, "atoms_within_3.6_Å_of_the_guest_xyz": "O -2.08 -1.15 -0.43; O 1.15 -1.28 -1.76; O 1.87 0.28 1.71; O -0.34 2.04 1.56; O -0.07 -1.38 2.20; O -1.52 1.36 -1.73; Si 2.15 -0.27 -2.55; Zr 0.52 0.27 3.33; O 0.17 3.38 -0.62; Zr -2.63 -0.24 -2.28; O 1.19 0.89 -3.17; Si 0.23 3.44 0.96"}, "highest_top": {"distance_from_the_lowest_site_Å": 3.9, "film's_bonds_changed_since_then": {"broken": {"Zr–O": 4}, "made": {"Zr–O": 2}}, "neighbours_Å": "O 2.26, O 2.39, O 2.44, O 2.54, O 2.64, O 2.97, O 3.00", "guest's_Bader_charge_e": 1.66, "cell's_moment_μB": 0, "film's_strain_energy_eV": 2.96, "atoms_within_3.6_Å_of_the_guest_xyz": "O 0.45 -0.10 -2.21; O -2.22 0.71 0.53; O 1.00 -0.58 2.15; O 0.88 -2.34 -0.42; O 1.35 1.88 1.27; Si 0.89 0.97 2.57; O -0.76 1.16 2.63; O -1.27 -1.89 -1.96; Si -0.93 -0.57 -2.87; Si -2.25 0.58 2.13; O -2.07 0.51 -2.47; Si -0.28 -3.03 -1.29; O 2.84 -0.69 -1.64; Zr 2.87 -1.93 0.06; O -0.66 -2.66 2.31"}, "hops": [{"top_eV": 3.16, "neighbours_at_the_top_Å": "O 2.26, O 2.39, O 2.44, O 2.54, O 2.64, O 2.97, O 3.00", "next_site_eV": 0.73, "neighbours_there_Å": "O 2.49, O 2.57, O 2.58, O 2.65, O 2.66, O 2.97, O 3.09, O 3.16", "guest_moves_Å": 6.0, "film's_largest_move_Å": 1.0}, {"top_eV": 1.59, "neighbours_at_the_top_Å": "O 2.51, O 2.54, O 2.60, O 3.14", "next_site_eV": 0.23, "neighbours_there_Å": "O 2.50, O 2.56, O 2.60, O 2.60, O 2.72, O 2.74", "guest_moves_Å": 5.0, "film's_largest_move_Å": 0.3}], "film's_bonds_changed_at_the_end": {"broken": {"Zr–O": 2}}, "lasting_change_in_the_film_eV": 0.0}}}, "doubts": ["Some of these results are doubtful; see the notes after them."], "notes_on_the_results": {"doubts": ["In cell 1 the guest leaves the film damaged, so a lower way probably exists, which may be a collective one."]}, "run_times": ["further relaxations at one charge, in r²SCAN at the searches' cutoff, in our DFT code, 2 runs (109 atoms): 54 to 60 s each on one H100.", "a stretch of the search for hops, in r²SCAN at the searches' cutoff, in our DFT code, 4 runs (109 atoms): 316 to 532 s each on one H100.", "searches for saddles and their ends with a learned potential, and not DFT, 4 runs (109 atoms): 281 to 533 s each on one shared H100.", "saddles from proposed paths, in r²SCAN at the searches' cutoff, in our DFT code, 2 runs (109 atoms): 155 to 201 s each on one H100.", "single points in r²SCAN, with the search for lower states, in our DFT code, 7 runs (108 to 109 atoms): 134 to 609 s each on 8 vCPUs (AMD EPYC 9755).", "single points in r²SCAN, then r²SCAN+rVV10, then PBEsol, with the search for lower states, in our DFT code, 4 runs (109 atoms): 142 to 226 s each on 8 vCPUs (AMD EPYC 9755).", "single points in HSE06, then DD-PBE0, with the search for lower states, in our DFT code, 4 runs (109 atoms): 16 to 25 s each on one H100.", "relaxations of the film with the guest taken out, in r²SCAN at the searches' cutoff, in our DFT code, 2 runs (108 atoms): 254 to 417 s each on 4 vCPUs (AMD EPYC 9755)."]}